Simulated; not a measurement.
{"material": "amorphous SiO₂/largely crystalline HfO₂ with an oxide layer of 75% P and 25% Ge", "family": "dipole layers between amorphous silica and largely crystalline hafnia", "design": {"dopant": "P", "codopant": "Ge", "share": 25}, "added_cations_1e14_per_cm2": {"Ge": 1.81, "P": 5.44}, "method": "Learned potentials made this structure. NEP89 quenched the two films, and PET-MAD relaxed them, and then, with every mass set to 25 u, melted the middle of the stack at 5000 K, held it at 3200 K for 4.5 ps, cooled it to 1400 K in 9 ps and then to 100 K, and relaxed it. r²SCAN at 500 eV (PAW, Γ point, dipole correction) then relaxed it for up to 12 steps, towards 0.12 eV/Å. Atoms tagged 0 stayed where the potentials put them, and those tagged 2 moved as one body. The undoped stacks' and crystalline oxides' values were calculated beforehand in the DFT code, with the same PAW files. A threshold shift is the vacuum step of a blank, which is the same stack with a layer of HfO₂, less this stack's. In trials with P alone, no chain of bonds joined the silica to the hafnia in 3 of 16 cells. The shift of such a cell is that of two separate faces with the oxide between them, and not of a bonded gate stack.", "check_against_measurements": "This method missed its check: for six elements, differences between mean shifts were 0.32 V off, where 0.25 was allowed and predicting no change gives 0.44. That supports a large change's direction, and not its size. The other quantities are unchecked. No measured shift was compared for Ge. No measured shift was compared for P.", "limits": "There is no silicon channel, gate metal or fixed charge, and the layer was put at the interface by hand. The potentials have no explicit long-range electrostatics. PET-MAD's energies favour large dipoles more than r²SCAN's do, so it probably exaggerates differences between layers. The slab's free faces can set its gap. The melt's height is fixed by an assumed volume for each oxide, which the added thickness mostly repeats.", "note": "This is one small glass. Its step scatters from glass to glass by 0.6 to 1.2 V, depending on the layer, so only the mean of many is a prediction. A state's shares are as the DFT code divides it among the atoms, and another division would give other shares.", "zero_of_the_shifts": "The blank only adds HfO₂ to HfO₂, which should shift nothing, yet its vacuum step lies 0.26 ± 0.05 V from that of the stack with no layer, for an unknown cause. So the zero of these shifts is unsure by about that much, and those from the blank were mostly more negative than the measured ones. This layer's mean shift is negative from the blank and positive from the stack with no layer, so the calculation doesn't show which way it moves a threshold.", "threshold_shift_of_all_cells_V": {"mean": -0.185, "standard_error": 0.107, "cells": 119, "mean_from_the_stack_with_no_layer": 0.08}, "left_out_of_the_mean_because": "the gap was under 0.2 eV", "r2SCAN": {"vacuum_step_hafnia_less_silica_eV": -3.509, "slab_gap_eV": 0.054, "highest_filled_state_shares": {"O": 0.94, "Si": 0.04, "Hf": 0.02, "P": 0.0, "Ge": 0.0}, "lowest_empty_state_shares": {"O": 0.53, "Si": 0.0, "Hf": 0.08, "P": 0.0, "Ge": 0.39}, "threshold_shift_V": 1.648, "largest_force_left_eV_per_angstrom": 2.168, "dopants": {"Ge": {"effective_coordination_number": 3.87, "oxygen_bond_angstrom": 1.806, "share_of_its_oxygens_on_Si": 0.0, "share_of_its_oxygens_on_Hf": 0.62}, "P": {"effective_coordination_number": 3.97, "oxygen_bond_angstrom": 1.543, "share_of_its_oxygens_on_Si": 0.0, "share_of_its_oxygens_on_Hf": 0.88}}, "Si_O_Si_bridges": 47, "oxygens_on_one_Si": 3, "O_O_bonds": 0}, "structure_from_the_learned_potentials": {"cell_angstrom": [10.5, 10.5, 30.0], "elements": "O O O O Si O Si O O O O O Si O O Si Si Si O Si Si O O O Si O Si O O Si O O O Si O O O O O Si Si O O Si O O O O O Si Si O O O O O O Si Si O Si O O O Si Si O O Si O O Si O Hf Hf O O O O O O O O O O O O Hf O O Hf Hf O O O Hf Hf O O Hf O Hf Hf O Hf Hf Hf Hf O O Hf O Hf O O O O O O O O O O Hf O O O O Hf Hf Hf Hf O O O O Hf O Hf O O Hf O O P O O O O O O Ge O O O O O O O O P P O O Ge P P O O P O", "tags": "010011110010000101000110111100010010000011101100100010111111000110101101212112222211122112221222111211121121112222121111211121222112122222212111111111111111111111111111111", "positions_angstrom": [[7.958, 3.794, 7.596], [6.116, 8.519, 10.006], [5.118, 6.359, 5.296], [9.864, 5.05, 6.045], [2.898, 9.718, 9.476], [0.774, 2.845, 9.69], [3.468, 4.458, 10.83], [6.408, 10.085, 12.062], [9.252, 0.925, 7.748], [0.346, 1.408, 5.615], [4.846, 3.946, 11.516], [6.62, 9.999, 7.61], [1.799, 3.466, 8.559], [5.679, 4.941, 7.385], [5.818, 0.955, 5.437], [0.412, 7.665, 11.875], [1.825, 1.175, 6.292], [6.114, 8.518, 11.665], [1.164, 7.209, 6.503], [4.845, 2.131, 5.988], [5.746, 4.946, 5.752], [6.445, 3.489, 9.622], [6.854, 2.226, 11.855], [1.703, 10.051, 6.298], [0.935, 1.367, 10.322], [4.699, 7.922, 12.257], [8.182, 6.267, 12.094], [7.392, 4.852, 11.625], [5.318, 7.782, 7.626], [0.31, 5.913, 7.077], [3.46, 8.271, 5.951], [2.234, 3.879, 11.69], [8.858, 8.914, 8.777], [5.643, 9.071, 8.559], [2.946, 8.791, 10.749], [2.117, 8.838, 8.376], [7.311, 4.863, 5.288], [4.976, 3.59, 5.236], [1.847, 2.175, 7.58], [2.095, 8.552, 6.778], [9.416, 7.455, 9.412], [0.107, 9.201, 12.288], [7.798, 0.553, 10.034], [9.296, 1.217, 6.118], [9.815, 6.64, 12.445], [3.188, 3.882, 9.302], [4.357, 10.012, 8.877], [9.771, 6.56, 8.102], [8.411, 6.681, 10.371], [6.4, 3.652, 8.069], [5.002, 7.804, 6.026], [8.697, 2.614, 5.542], [0.311, 7.676, 10.242], [8.28, 0.032, 5.569], [10.326, 0.284, 9.921], [8.832, 0.608, 12.534], [3.523, 6.085, 10.751], [8.983, 0.007, 9.065], [7.472, 0.743, 11.632], [1.904, 7.245, 12.415], [6.719, 10.214, 5.973], [3.318, 1.574, 5.714], [5.481, 2.404, 7.498], [0.797, 1.423, 11.966], [10.394, 0.208, 12.776], [8.514, 4.124, 6.1], [2.332, 0.67, 9.898], [6.064, 8.851, 5.348], [6.425, 3.668, 11.219], [7.224, 7.593, 12.33], [1.253, 4.799, 7.81], [3.291, 7.461, 11.589], [6.34, 2.479, 22.94], [8.843, 9.251, 20.577], [7.805, 2.477, 24.333], [6.706, 9.023, 15.533], [8.15, 8.141, 17.519], [1.087, 5.98, 22.944], [1.088, 9.484, 22.94], [1.09, 2.483, 22.95], [9.063, 9.493, 22.743], [3.851, 7.733, 24.699], [7.438, 0.067, 19.832], [8.082, 5.669, 13.747], [9.972, 6.735, 16.15], [6.658, 4.225, 24.762], [3.814, 9.494, 22.744], [1.748, 3.189, 13.436], [5.19, 4.268, 21.128], [3.85, 4.231, 24.71], [5.227, 7.728, 23.234], [7.81, 5.976, 24.332], [2.422, 8.59, 20.22], [1.413, 7.732, 24.752], [9.066, 2.48, 22.751], [5.221, 0.73, 23.232], [6.012, 6.095, 20.359], [7.616, 4.953, 20.149], [10.305, 9.404, 19.259], [10.472, 0.732, 23.235], [5.424, 5.967, 15.672], [4.077, 9.482, 20.614], [0.817, 1.047, 19.194], [6.663, 7.727, 24.758], [1.042, 7.735, 19.232], [4.212, 2.465, 20.557], [7.81, 9.481, 24.329], [3.777, 4.952, 15.822], [10.069, 4.106, 21.144], [2.734, 6.664, 15.467], [2.56, 5.98, 24.329], [6.337, 9.479, 22.944], [2.558, 2.481, 24.338], [9.097, 4.231, 24.706], [5.635, 6.585, 18.553], [1.406, 0.73, 24.762], [9.682, 6.519, 18.614], [2.657, 1.12, 20.105], [7.784, 7.529, 20.6], [0.562, 0.369, 14.194], [9.097, 0.729, 24.708], [10.337, 7.634, 21.087], [0.201, 4.165, 14.047], [9.224, 5.882, 20.587], [6.654, 0.73, 24.758], [3.065, 4.358, 14.156], [3.848, 0.732, 24.706], [1.409, 4.234, 24.764], [10.475, 7.732, 23.23], [1.838, 0.474, 15.765], [9.262, 5.062, 15.065], [10.474, 4.229, 23.238], [1.431, 0.139, 17.618], [9.064, 5.982, 22.746], [9.102, 7.734, 24.7], [3.817, 5.977, 22.746], [2.559, 9.484, 24.328], [3.815, 2.484, 22.752], [5.222, 4.226, 23.238], [2.309, 9.081, 15.35], [6.338, 5.975, 22.947], [6.129, 7.385, 16.764], [5.098, 7.818, 21.134], [10.102, 0.907, 20.997], [4.409, 1.712, 15.449], [4.743, 3.108, 15.911], [8.611, 0.926, 15.639], [5.204, 9.902, 18.955], [1.452, 5.609, 19.402], [5.007, 0.689, 21.259], [6.788, 0.668, 17.493], [8.911, 2.574, 20.81], [3.782, 0.862, 16.542], [2.379, 4.555, 17.296], [1.917, 7.834, 17.481], [4.253, 8.247, 16.712], [3.259, 3.871, 19.477], [0.992, 3.128, 18.864], [3.194, 1.697, 14.4], [9.514, 1.59, 17.958], [6.263, 0.516, 18.921], [9.476, 1.998, 16.49], [8.835, 3.355, 16.171], [7.86, 5.84, 16.824], [7.005, 0.158, 15.826], [2.83, 7.958, 16.242], [8.924, 6.861, 17.282], [0.422, 2.046, 15.971], [5.698, 1.91, 19.233], [1.98, 4.304, 18.76], [5.723, 1.073, 14.894]]}, "structure_after_r2SCAN": {"cell_angstrom": [10.5, 10.5, 30.0], "elements": "O O O O Si O Si O O O O O Si O O Si Si Si O Si Si O O O Si O Si O O Si O O O Si O O O O O Si Si O O Si O O O O O Si Si O O O O O O Si Si O Si O O O Si Si O O Si O O Si O Hf Hf O O O O O O O O O O O O Hf O O Hf Hf O O O Hf Hf O O Hf O Hf Hf O Hf Hf Hf Hf O O Hf O Hf O O O O O O O O O O Hf O O O O Hf Hf Hf Hf O O O O Hf O Hf O O Hf O O P O O O O O O Ge O O O O O O O O P P O O Ge P P O O P O", "tags": "010011110010000101000110111100010010000011101100100010111111000110101101212112222211122112221222111211121121112222121111211121222112122222212111111111111111111111111111111", "positions_angstrom": [[7.958, 3.794, 7.596], [6.115, 8.535, 10.005], [5.118, 6.359, 5.296], [9.864, 5.05, 6.045], [2.896, 9.721, 9.466], [0.757, 2.848, 9.687], [3.42, 4.478, 10.89], [6.339, 10.153, 12.041], [9.252, 0.925, 7.748], [0.346, 1.408, 5.615], [4.816, 4.025, 11.58], [6.62, 9.999, 7.61], [1.799, 3.466, 8.559], [5.679, 4.941, 7.385], [5.818, 0.955, 5.437], [0.37, 7.743, 11.956], [1.825, 1.175, 6.292], [6.084, 8.575, 11.648], [1.164, 7.209, 6.503], [4.845, 2.131, 5.988], [5.746, 4.946, 5.752], [6.388, 3.64, 9.634], [6.784, 2.262, 11.812], [1.703, 10.051, 6.298], [0.91, 1.348, 10.262], [4.687, 7.944, 12.253], [8.133, 6.344, 12.048], [7.417, 4.869, 11.682], [5.318, 7.782, 7.626], [0.31, 5.913, 7.077], [3.46, 8.271, 5.951], [2.221, 3.904, 11.819], [8.858, 8.914, 8.777], [5.643, 9.071, 8.559], [2.931, 8.811, 10.754], [2.117, 8.838, 8.376], [7.311, 4.863, 5.288], [4.976, 3.59, 5.236], [1.847, 2.175, 7.58], [2.095, 8.552, 6.778], [9.414, 7.468, 9.416], [0.142, 9.265, 12.537], [7.763, 0.571, 10.001], [9.296, 1.217, 6.118], [9.772, 6.688, 12.514], [3.142, 3.885, 9.379], [4.357, 10.012, 8.877], [9.771, 6.56, 8.102], [8.413, 6.668, 10.363], [6.4, 3.652, 8.069], [5.002, 7.804, 6.026], [8.697, 2.614, 5.542], [0.246, 7.784, 10.332], [8.28, 0.032, 5.569], [10.298, 0.254, 9.928], [8.771, 0.659, 12.483], [3.439, 6.104, 10.796], [8.958, 0.005, 9.048], [7.409, 0.792, 11.578], [1.873, 7.306, 12.458], [6.719, 10.214, 5.973], [3.318, 1.574, 5.714], [5.481, 2.404, 7.498], [0.782, 1.426, 11.907], [10.322, 0.311, 12.781], [8.514, 4.124, 6.1], [2.324, 0.68, 9.872], [6.064, 8.851, 5.348], [6.389, 3.739, 11.226], [7.244, 7.71, 12.294], [1.253, 4.799, 7.81], [3.256, 7.498, 11.613], [5.832, 2.778, 23.121], [8.098, 9.459, 20.827], [7.297, 2.775, 24.514], [5.776, 9.307, 15.844], [7.717, 8.354, 17.284], [0.579, 6.278, 23.124], [0.58, 9.782, 23.121], [0.582, 2.781, 23.131], [8.555, 9.791, 22.923], [3.344, 8.032, 24.88], [6.714, 0.294, 20.178], [7.917, 5.846, 13.766], [9.482, 6.673, 16.251], [6.15, 4.524, 24.943], [3.307, 9.792, 22.925], [1.456, 3.171, 13.43], [4.744, 4.505, 21.296], [3.342, 4.53, 24.891], [4.72, 8.026, 23.414], [7.302, 6.275, 24.513], [1.837, 9.052, 20.325], [0.905, 8.031, 24.933], [8.558, 2.779, 22.932], [4.714, 1.028, 23.413], [5.612, 6.286, 20.632], [7.42, 4.792, 20.639], [9.48, 9.876, 19.564], [9.964, 1.031, 23.416], [4.832, 6.198, 15.864], [3.595, 9.653, 20.799], [0.136, 1.572, 19.163], [6.155, 8.026, 24.939], [0.398, 8.416, 19.279], [3.5, 2.766, 20.723], [7.302, 9.78, 24.51], [3.142, 5.25, 16.054], [9.797, 4.423, 21.322], [2.082, 6.907, 15.513], [2.052, 6.278, 24.51], [5.829, 9.777, 23.124], [2.05, 2.779, 24.518], [8.589, 4.53, 24.887], [5.244, 6.695, 18.848], [0.898, 1.028, 24.942], [9.015, 6.867, 18.7], [1.88, 1.646, 20.211], [7.359, 7.593, 20.748], [0.377, 0.863, 14.216], [8.589, 1.028, 24.888], [9.806, 8.02, 21.252], [-0.206, 4.009, 13.958], [9.03, 6.22, 20.62], [6.146, 1.028, 24.939], [2.45, 4.441, 14.503], [3.34, 1.031, 24.887], [0.901, 4.532, 24.945], [9.967, 8.031, 23.411], [1.35, 0.688, 16.0], [9.018, 5.055, 14.987], [9.966, 4.528, 23.419], [0.786, 0.22, 17.897], [8.556, 6.281, 22.927], [8.594, 8.032, 24.88], [3.309, 6.276, 22.927], [2.051, 9.783, 24.508], [3.307, 2.783, 22.932], [4.714, 4.524, 23.418], [1.906, 9.352, 15.598], [5.831, 6.274, 23.128], [5.562, 7.549, 16.977], [4.64, 8.028, 21.294], [9.286, 1.607, 20.845], [3.876, 2.023, 15.845], [4.068, 3.416, 16.403], [8.088, 0.975, 15.896], [4.591, 10.14, 19.109], [0.576, 6.125, 19.808], [4.317, 0.952, 21.431], [6.326, 0.857, 17.804], [8.475, 3.184, 21.123], [3.213, 1.123, 16.897], [2.007, 5.205, 17.817], [1.117, 7.984, 17.522], [3.557, 8.192, 17.165], [2.387, 4.4, 20.126], [0.31, 3.664, 18.899], [2.769, 1.892, 14.724], [8.759, 2.001, 18.152], [5.628, 0.781, 19.151], [8.852, 2.174, 16.642], [8.262, 3.472, 16.108], [7.245, 5.99, 16.999], [6.409, 0.371, 16.104], [2.215, 8.101, 16.426], [8.374, 6.985, 17.25], [-0.132, 2.145, 16.374], [5.014, 2.162, 19.397], [1.289, 4.874, 19.156], [5.236, 1.498, 15.304]]}, "run_times": ["melt and quench of 2 cells with the learned potential PET-MAD, 64 runs (171 atoms): 2,592 to 8,457 s each on 4 vCPUs (AMD EPYC, Intel Xeon).", "r²SCAN relaxation, 127 runs (171 atoms): 116 to 1,870 s each on 16 vCPUs (AMD EPYC, Intel Xeon).", "HSE06 single point, 4 runs (171 atoms): 499 to 594 s each on 16 vCPUs (AMD EPYC)."]}